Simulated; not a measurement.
{"material": "Al₀.₀₆₂₅Ga₀.₉₃₇₅N/In₀.₂₅Al₀.₃₁₂₅Ga₀.₄₃₇₅N on GaN(0001)", "family": "junctions of wurtzite nitrides and oxides", "design": {"substrate": "GaN", "face": "0001", "first": "Al0.0625Ga0.9375N", "second": "In0.25Al0.3125Ga0.4375N"}, "junction": "Al₀.₀₆₂₅Ga₀.₉₃₇₅N/In₀.₂₅Al₀.₃₁₂₅Ga₀.₄₃₇₅N on GaN(0001)", "substrate": "GaN", "face": "0001", "method": "VASP. Each layer is strained to the substrate's lattice and relaxed in r²SCAN+rVV10. Its band edges are HSE06's, plus the shift that spin–orbit coupling gives the valence edge in r²SCAN. A superlattice of the two, relaxed in r²SCAN, lines them up. An alloy's conduction edge is the centre of its lowest unfolded valley.", "check_against_measurements": {"summary": "Against ten measured wurtzite junctions, all with GaN or ZnO as one side, changes in the barrier for holes were worse than predicting none. That comes from ScAlN on GaN, which missed a second-hand value (Jin et al., 2020, as quoted by Lonergan et al., 2026) by 0.79 eV. Our DFT code gives the same barrier within 0.01, and the cause is unchecked. Scandium was left out of these rules after that was seen. The other nine missed by 0.07 on average, where their measured barriers average only 0.11 and none is over 0.25, so they miss the bar too. Of four barriers for electrons, two came out at about half the measured value, and one at over twice it. Larger barriers are unchecked, and the gaps weren't scored.", "properties": {"barrier for electrons": {"bar": "missed, with only four measured junctions against the six needed, which were 0.18 eV off on barriers that average 0.33", "least_change_taken_as_resolved": "0.35 eV"}, "barrier for holes": {"bar": "missed, with an error in a change of 0.25 eV, or 0.09 without one junction with scandium, where predicting no change has 0.17 and the bar is half of that", "least_change_taken_as_resolved": "0.35 eV"}}, "failed": {"barrier for holes, counting one junction with scandium, which was then left out of the family": "an error in a change of 0.25 eV, against a bar of 0.09 and 0.17 for predicting no change"}}, "limits": "The atoms are at rest and the interfaces abrupt. Each layer is taken as coherent and uniform, whether or not it could be grown so. This method's gaps are mostly too small, by up to about 0.3 eV in cubic III–V compounds, 0.5 in cubic II–VI ones and 0.9 in ZnO, so it can close a narrow gap that is really open. On this polar face the layers' polarisation gives them fields. The barriers are the steps at the interfaces, without those. An alloy's small cell can split its top valence bands without any strain, which lifts its valence edge. The small cell also mixes the valleys, so the conduction edge can lie 0.3 eV above the cell's lowest level, and is then uncertain by about 0.1. The line-up is the mean over two cuts of the alloy's cell, of which the first is shown.", "definition": "A barrier is the step in energy that a carrier meets in passing from the first layer into the second, as the mean of the superlattice's two interfaces. For electrons it is the second layer's conduction edge less the first's, and for holes the first layer's valence edge less the second's.", "barriers_eV": {"HSE06": {"electrons": -0.391, "holes": -0.055}, "HSE06 with spin–orbit coupling": {"electrons": -0.391, "holes": -0.051}}, "alignment_as_calculated": "of type I, with both carriers in the second layer, though its smaller barrier is near enough to zero for the method's error to change the type", "fields_along_0001_in_the_superlattices_layers_MV_per_cm": [1.8, -1.5], "first_layer": {"material": "Al0.0625Ga0.9375N", "cell": "one special quasirandom structure of 32 atoms", "unstrained_a_by_Vegards_law_A": 3.177, "mean_strain_in_plane_percent": 0.16, "strain_along_growth_axis_percent": -0.05, "mean_tensile_stress_in_plane_GPa": 0.8, "mean_bond_lengths_A": {"Al–N": 1.897, "Ga–N": 1.948}, "band_gap_eV": {"HSE06": 3.349, "HSE06 with spin–orbit coupling": 3.346}, "HSE06_valleys_above_conduction_edge_eV": {"Γ": [0.0], "U": [2.1, 2.1, 2.1], "K": [2.98], "M": [3.01, 3.01, 3.01]}, "r2SCAN_splitting_of_top_two_valence_bands_by_strain_and_the_cells_low_symmetry_eV": 0.004, "structure_before_relaxing": {"cell_A": [[6.364, 0.0, 0.0], [-3.182, 5.511, 0.0], [0.0, 0.0, 10.326]], "symbols": ["Al", "N", "Ga", "N", "Ga", "N", "Ga", "N", "Ga", "N", "Ga", "N", "Ga", "N", "Ga", "N", "Ga", "N", "Ga", "N", "Ga", "N", "Ga", "N", "Ga", "N", "Ga", "N", "Ga", "N", "Ga", "N"], "positions_A": [[0.0, 1.837, 1.291], [0.0, 1.837, 3.227], [1.591, 0.919, 3.872], [1.591, 0.919, 0.645], [0.0, 1.837, 6.454], [0.0, 1.837, 8.39], [1.591, 0.919, 9.035], [1.591, 0.919, 5.809], [-1.591, 4.593, 1.291], [-1.591, 4.593, 3.227], [0.0, 3.674, 3.872], [0.0, 3.674, 0.645], [-1.591, 4.593, 6.454], [-1.591, 4.593, 8.39], [0.0, 3.674, 9.035], [0.0, 3.674, 5.809], [3.182, 1.837, 1.291], [3.182, 1.837, 3.227], [4.773, 0.919, 3.872], [4.773, 0.919, 0.645], [3.182, 1.837, 6.454], [3.182, 1.837, 8.39], [4.773, 0.919, 9.035], [4.773, 0.919, 5.809], [1.591, 4.593, 1.291], [1.591, 4.593, 3.227], [3.182, 3.674, 3.872], [3.182, 3.674, 0.645], [1.591, 4.593, 6.454], [1.591, 4.593, 8.39], [3.182, 3.674, 9.035], [3.182, 3.674, 5.809]]}, "structure_after_relaxing": {"cell_A": [[6.364, 0.0, 0.0], [-3.182, 5.511, 0.0], [0.0, 0.0, 10.33]], "symbols": ["Al", "N", "Ga", "N", "Ga", "N", "Ga", "N", "Ga", "N", "Ga", "N", "Ga", "N", "Ga", "N", "Ga", "N", "Ga", "N", "Ga", "N", "Ga", "N", "Ga", "N", "Ga", "N", "Ga", "N", "Ga", "N"], "positions_A": [[-0.0, 1.837, 1.282], [-0.0, 1.837, 3.179], [1.585, 0.922, 3.859], [1.556, 0.939, 0.671], [0.0, 1.837, 6.452], [-0.0, 1.837, 8.399], [1.588, 0.92, 9.043], [1.589, 0.92, 5.811], [-1.59, 4.594, 1.284], [-1.591, 4.593, 3.234], [-0.0, 3.667, 3.859], [0.0, 3.634, 0.671], [-1.589, 4.594, 6.45], [-1.588, 4.594, 8.404], [-0.0, 3.671, 9.043], [-0.0, 3.672, 5.811], [3.182, 1.836, 1.284], [3.182, 1.837, 3.234], [4.779, 0.922, 3.859], [4.808, 0.939, 0.671], [3.182, 1.835, 6.45], [3.182, 1.834, 8.404], [4.776, 0.92, 9.043], [4.775, 0.92, 5.811], [1.59, 4.594, 1.284], [1.591, 4.593, 3.234], [3.182, 3.674, 3.868], [3.182, 3.674, 0.65], [1.589, 4.594, 6.45], [1.588, 4.594, 8.404], [3.182, 3.674, 9.033], [3.182, 3.674, 5.82]]}}, "second_layer": {"material": "In0.25Al0.3125Ga0.4375N", "cell": "one special quasirandom structure of 32 atoms", "unstrained_a_by_Vegards_law_A": 3.247, "mean_strain_in_plane_percent": -2.0, "strain_along_growth_axis_percent": 1.38, "mean_tensile_stress_in_plane_GPa": -8.1, "mean_bond_lengths_A": {"Al–N": 1.895, "Ga–N": 1.948, "In–N": 2.095}, "band_gap_eV": {"HSE06": 2.902, "HSE06 with spin–orbit coupling": 2.904}, "HSE06_valleys_above_conduction_edge_eV": {"Γ": [0.0], "U": [2.21, 2.15, 2.2], "K": [2.82], "M": [3.2, 3.22, 3.21]}, "r2SCAN_splitting_of_top_two_valence_bands_by_strain_and_the_cells_low_symmetry_eV": 0.125, "structure_before_relaxing": {"cell_A": [[6.364, 0.0, 0.0], [-3.182, 5.511, 0.0], [0.0, 0.0, 10.624]], "symbols": ["Ga", "N", "In", "N", "Al", "N", "Ga", "N", "In", "N", "Ga", "N", "Al", "N", "Al", "N", "Ga", "N", "Al", "N", "In", "N", "Ga", "N", "Al", "N", "Ga", "N", "In", "N", "Ga", "N"], "positions_A": [[0.0, 1.837, 1.328], [0.0, 1.837, 3.32], [1.591, 0.919, 3.984], [1.591, 0.919, 0.664], [0.0, 1.837, 6.64], [0.0, 1.837, 8.632], [1.591, 0.919, 9.296], [1.591, 0.919, 5.976], [-1.591, 4.593, 1.328], [-1.591, 4.593, 3.32], [0.0, 3.674, 3.984], [0.0, 3.674, 0.664], [-1.591, 4.593, 6.64], [-1.591, 4.593, 8.632], [0.0, 3.674, 9.296], [0.0, 3.674, 5.976], [3.182, 1.837, 1.328], [3.182, 1.837, 3.32], [4.773, 0.919, 3.984], [4.773, 0.919, 0.664], [3.182, 1.837, 6.64], [3.182, 1.837, 8.632], [4.773, 0.919, 9.296], [4.773, 0.919, 5.976], [1.591, 4.593, 1.328], [1.591, 4.593, 3.32], [3.182, 3.674, 3.984], [3.182, 3.674, 0.664], [1.591, 4.593, 6.64], [1.591, 4.593, 8.632], [3.182, 3.674, 9.296], [3.182, 3.674, 5.976]]}, "structure_after_relaxing": {"cell_A": [[6.364, 0.0, 0.0], [-3.182, 5.511, 0.0], [0.0, 0.0, 10.641]], "symbols": ["Ga", "N", "In", "N", "Al", "N", "Ga", "N", "In", "N", "Ga", "N", "Al", "N", "Al", "N", "Ga", "N", "Al", "N", "In", "N", "Ga", "N", "Al", "N", "Ga", "N", "In", "N", "Ga", "N"], "positions_A": [[-0.004, 1.862, 1.295], [-0.11, 1.886, 3.23], [1.567, 0.948, 4.073], [1.574, 1.028, 0.592], [-0.024, 1.837, 6.669], [-0.04, 1.872, 8.603], [1.557, 0.919, 9.286], [1.478, 0.848, 6.196], [-1.57, 4.586, 1.318], [-1.576, 4.504, 3.398], [-0.006, 3.651, 4.014], [0.127, 3.638, 0.545], [-1.589, 4.564, 6.685], [-1.568, 4.548, 8.636], [-0.003, 3.653, 9.304], [-0.11, 3.596, 5.994], [3.174, 1.844, 1.304], [3.284, 1.864, 3.266], [4.788, 0.933, 3.888], [4.775, 0.869, 0.716], [3.25, 1.841, 6.706], [3.197, 1.832, 8.815], [4.788, 0.914, 9.408], [4.934, 1.0, 5.77], [1.571, 4.571, 1.318], [1.572, 4.619, 3.27], [3.18, 3.673, 3.953], [3.052, 3.652, 0.662], [1.603, 4.619, 6.663], [1.554, 4.585, 8.783], [3.169, 3.678, 9.375], [3.318, 3.749, 5.886]]}}, "superlattice_before_relaxing": {"cell_A": [[6.364, 0.0, 0.0], [-3.182, 5.511, 0.0], [0.0, 0.0, 31.457]], "symbols": ["Al", "N", "Ga", "N", "Ga", "N", "Ga", "N", "Ga", "N", "Ga", "N", "Ga", "N", "Ga", "N", "Ga", "N", "Ga", "N", "Ga", "N", "Ga", "N", "Ga", "N", "Ga", "N", "Ga", "N", "Ga", "N", "Al", "N", "Ga", "N", "Ga", "N", "Ga", "N", "Ga", "N", "Ga", "N", "Ga", "N", "Ga", "N", "Ga", "N", "In", "N", "Al", "N", "Ga", "N", "In", "N", "Ga", "N", "Al", "N", "Al", "N", "Ga", "N", "Al", "N", "In", "N", "Ga", "N", "Al", "N", "Ga", "N", "In", "N", "Ga", "N", "Ga", "N", "In", "N", "In", "N", "Ga", "N", "Ga", "N", "Al", "N", "Al", "N", "Ga", "N"], "positions_A": [[-0.0, 1.837, 1.282], [-0.0, 1.837, 3.179], [1.585, 0.922, 3.859], [1.556, 0.939, 0.671], [0.0, 1.837, 6.452], [-0.0, 1.837, 8.399], [1.588, 0.92, 9.043], [1.589, 0.92, 5.811], [-1.59, 4.594, 1.284], [-1.591, 4.593, 3.234], [-0.0, 3.667, 3.859], [-0.0, 3.634, 0.671], [-1.589, 4.594, 6.45], [-1.588, 4.594, 8.404], [-0.0, 3.671, 9.043], [-0.0, 3.672, 5.811], [3.182, 1.836, 1.284], [3.182, 1.837, 3.234], [4.779, 0.922, 3.859], [4.808, 0.939, 0.671], [3.182, 1.835, 6.45], [3.182, 1.834, 8.404], [4.776, 0.92, 9.043], [4.775, 0.92, 5.811], [1.59, 4.594, 1.284], [1.591, 4.593, 3.234], [3.182, 3.674, 3.868], [3.182, 3.674, 0.65], [1.589, 4.594, 6.45], [1.588, 4.594, 8.404], [3.182, 3.674, 9.033], [3.182, 3.674, 5.82], [-0.0, 1.837, 11.612], [-0.0, 1.837, 13.509], [1.585, 0.922, 14.189], [1.556, 0.939, 11.001], [-1.59, 4.594, 11.615], [-1.591, 4.593, 13.565], [-0.0, 3.667, 14.189], [-0.0, 3.634, 11.001], [3.182, 1.836, 11.615], [3.182, 1.837, 13.565], [4.779, 0.922, 14.189], [4.808, 0.939, 11.001], [1.59, 4.594, 11.615], [1.591, 4.593, 13.565], [3.182, 3.674, 14.199], [3.182, 3.674, 10.98], [-0.004, 1.862, 16.791], [-0.11, 1.886, 18.725], [1.567, 0.948, 19.568], [1.574, 1.028, 16.087], [-0.024, 1.837, 22.165], [-0.04, 1.872, 24.098], [1.557, 0.919, 24.781], [1.478, 0.848, 21.691], [-1.57, 4.586, 16.814], [-1.576, 4.504, 18.893], [-0.006, 3.651, 19.509], [0.127, 3.638, 16.04], [-1.589, 4.564, 22.18], [-1.568, 4.548, 24.132], [-0.003, 3.653, 24.8], [-0.11, 3.596, 21.49], [3.174, 1.844, 16.8], [3.284, 1.864, 18.762], [4.788, 0.933, 19.383], [4.775, 0.869, 16.211], [3.25, 1.841, 22.202], [3.197, 1.832, 24.311], [4.788, 0.914, 24.904], [4.934, 1.0, 21.266], [1.571, 4.571, 16.813], [1.572, 4.619, 18.765], [3.18, 3.673, 19.449], [3.052, 3.652, 16.158], [1.603, 4.619, 22.158], [1.554, 4.585, 24.279], [3.169, 3.678, 24.87], [3.318, 3.749, 21.381], [-0.004, 1.862, 27.432], [-0.11, 1.886, 29.367], [1.567, 0.948, 30.21], [1.574, 1.028, 26.729], [-1.57, 4.586, 27.455], [-1.576, 4.504, 29.534], [-0.006, 3.651, 30.151], [0.127, 3.638, 26.681], [3.174, 1.844, 27.441], [3.284, 1.864, 29.403], [4.788, 0.933, 30.025], [4.775, 0.869, 26.852], [1.571, 4.571, 27.454], [1.572, 4.619, 29.407], [3.18, 3.673, 30.09], [3.052, 3.652, 26.799]]}, "superlattice_after_relaxing": {"cell_A": [[6.364, 0.0, 0.0], [-3.182, 5.511, 0.0], [0.0, 0.0, 31.457]], "symbols": ["Al", "N", "Ga", "N", "Ga", "N", "Ga", "N", "Ga", "N", "Ga", "N", "Ga", "N", "Ga", "N", "Ga", "N", "Ga", "N", "Ga", "N", "Ga", "N", "Ga", "N", "Ga", "N", "Ga", "N", "Ga", "N", "Al", "N", "Ga", "N", "Ga", "N", "Ga", "N", "Ga", "N", "Ga", "N", "Ga", "N", "Ga", "N", "Ga", "N", "In", "N", "Al", "N", "Ga", "N", "In", "N", "Ga", "N", "Al", "N", "Al", "N", "Ga", "N", "Al", "N", "In", "N", "Ga", "N", "Al", "N", "Ga", "N", "In", "N", "Ga", "N", "Ga", "N", "In", "N", "In", "N", "Ga", "N", "Ga", "N", "Al", "N", "Al", "N", "Ga", "N"], "positions_A": [[-0.033, 1.822, 1.287], [-0.031, 1.83, 3.177], [1.572, 0.913, 3.828], [1.546, 0.928, 0.813], [-0.002, 1.833, 6.446], [0.001, 1.839, 8.393], [1.587, 0.92, 9.048], [1.582, 0.915, 5.789], [-1.603, 4.555, 1.278], [-1.603, 4.571, 3.226], [-0.009, 3.659, 3.853], [0.001, 3.609, 0.64], [-1.595, 4.592, 6.442], [-1.59, 4.597, 8.396], [-0.004, 3.673, 9.045], [-0.004, 3.668, 5.804], [3.199, 1.824, 1.288], [3.186, 1.83, 3.232], [4.767, 0.909, 3.872], [4.802, 0.926, 0.54], [3.171, 1.83, 6.446], [3.178, 1.835, 8.399], [4.774, 0.923, 9.037], [4.768, 0.912, 5.817], [1.58, 4.591, 1.249], [1.581, 4.589, 3.207], [3.17, 3.667, 3.866], [3.158, 3.651, 0.608], [1.582, 4.587, 6.456], [1.586, 4.594, 8.406], [3.184, 3.676, 9.033], [3.172, 3.67, 5.815], [-0.001, 1.843, 11.61], [-0.003, 1.845, 13.502], [1.593, 0.956, 14.182], [1.559, 0.944, 11.006], [-1.588, 4.6, 11.634], [-1.586, 4.603, 13.596], [0.032, 3.673, 14.18], [-0.0, 3.641, 11.002], [3.191, 1.842, 11.614], [3.2, 1.847, 13.56], [4.786, 0.926, 14.211], [4.812, 0.948, 10.988], [1.595, 4.606, 11.602], [1.6, 4.614, 13.539], [3.164, 3.68, 14.202], [3.189, 3.681, 10.979], [0.006, 1.868, 16.796], [-0.1, 1.89, 18.735], [1.582, 0.957, 19.566], [1.601, 1.053, 16.117], [-0.017, 1.842, 22.167], [-0.038, 1.871, 24.104], [1.556, 0.915, 24.788], [1.484, 0.851, 21.694], [-1.57, 4.6, 16.805], [-1.565, 4.515, 18.892], [0.005, 3.661, 19.501], [0.152, 3.658, 16.114], [-1.581, 4.568, 22.182], [-1.566, 4.547, 24.137], [-0.004, 3.651, 24.806], [-0.104, 3.6, 21.49], [3.198, 1.861, 16.812], [3.304, 1.877, 18.775], [4.802, 0.944, 19.399], [4.784, 0.883, 16.183], [3.252, 1.845, 22.205], [3.195, 1.829, 24.317], [4.789, 0.912, 24.897], [4.939, 1.004, 21.281], [1.598, 4.595, 16.826], [1.593, 4.635, 18.778], [3.198, 3.685, 19.459], [3.057, 3.659, 16.141], [1.606, 4.62, 22.16], [1.552, 4.58, 24.284], [3.17, 3.677, 24.87], [3.325, 3.753, 21.393], [-0.018, 1.851, 27.439], [-0.138, 1.871, 29.385], [1.576, 0.953, 30.161], [1.566, 1.017, 26.744], [-1.581, 4.572, 27.473], [-1.598, 4.483, 29.566], [0.004, 3.65, 30.134], [0.117, 3.631, 26.694], [3.175, 1.838, 27.428], [3.293, 1.86, 29.386], [4.762, 0.915, 30.055], [4.771, 0.862, 26.844], [1.568, 4.569, 27.447], [1.567, 4.62, 29.395], [3.149, 3.653, 30.104], [3.047, 3.647, 26.798]]}, "run_times": ["r²SCAN+rVV10 relaxation of a strained layer in VASP, 2 runs (32 atoms): 1,335 to 2,069 s each on 16 vCPUs (AMD EPYC, Intel Xeon).", "r²SCAN and HSE06 levels of a strained layer in VASP, 2 runs (32 atoms): 2,438 to 3,605 s each on 16 vCPUs (AMD EPYC).", "r²SCAN levels of a strained layer, without and with spin–orbit coupling, in VASP, 2 runs (32 atoms): 653 to 864 s each on 16 vCPUs (AMD EPYC, Intel Xeon).", "r²SCAN relaxation of the superlattice in VASP, 2 runs (96 atoms): 1,805 to 1,806 s each on 60 vCPUs (AMD EPYC)."]}